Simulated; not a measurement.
{"formula": "CrPSe3S", "space_group": "C2/m", "property": "band gap and magnetic moments under pressure", "method": {"name": "r²SCAN+rVV10, from cells of slightly less and more volume with the shape and atoms relaxed, at 0 K", "program": "dft", "known_error": "In our tests of r²SCAN on nine mostly stiff crystals without moments, the gap's dE/d ln V was on average 1.0 eV from the measured one and its dE/dP 7 meV per GPa, though a soft crystal's error per GPa can be many times that, and those tests say nothing of a magnet's slopes."}, "notes": ["Its molecules, chains or layers are only weakly bound to one another, so the modulus, and any slope per GPa, is rough.", "The remaining notes are on the crystal's structure and ground state.", "Without a U, the gap in r²SCAN+rVV10 of a compound with moments on an open d shell can be several times too narrow.", "r²SCAN+rVV10 can choose the wrong magnetic order, or give one to a crystal that really has none."], "values": {"gap_slope_with_pressure_meV_per_GPa": -47.2, "gap_slope_with_log_volume_eV": 1.08, "least_direct_gap_slope_with_log_volume_eV": 1.08, "log_moment_slope_with_log_volume": 0.13, "hydrostatic_bulk_modulus_GPa": 22.8}, "structure": {"cell": {"a": 11.434, "b": 7.463, "c": 6.455, "beta": 90.91}, "sites": [["Cr", "4g", 0, 0.2415, 0], ["P", "4i", 0.2004, 0, 0.8383], ["Se", "4i", 0.3976, 0, 0.8061], ["Se", "8j", 0.1334, 0.2438, 0.6947], ["S", "4i", 0.1249, 0, 0.1314]], "relaxed_in": "r²SCAN+rVV10", "starting_structure": "a calculated one from the Open Quantum Materials Database"}, "ground_state": {"method": "r²SCAN+rVV10", "program": "dft", "energy_above_hull_meV_per_atom": 12, "band_gap_eV": 0.64, "magnetic_order": "antiferromagnetic"}, "notes_on_the_results": {"notes": ["With 2% less and more volume (steps of 0.02 in ln V), and the shape and atoms relaxed, in the same magnetic order, the pressure changes by +0.51 and −0.40 GPa, which is a bulk modulus of 22.8 GPa. Each 1% of volume changes a by 0.06%, b by 0.16% and c by 0.78%, and the angles too.", "The r²SCAN+rVV10 gap changes by −21 meV when squeezed and by +22 meV when stretched, so dE/d ln V is 1.08 eV and dE/dP is −47.2 meV per GPa.", "The gap stays direct, so the least direct gap has nearly the same slope.", "The integral of the spin density's size, which is 0.59 μB per atom, changes by −0.27% when squeezed and by +0.26% when stretched, so d ln m/d ln V is 0.13."]}, "run_times": {"this_property": ["r²SCAN+rVV10 relaxation in a fixed cell, 7 runs (24 atoms, 75 k-points, spin-polarised): from 31 s (3 steps) to 79 s (6 steps) on 16 vCPUs (AMD EPYC), summing to 5.9 min.", "r²SCAN+rVV10 single point with band energies, 3 runs (24 atoms, 75 k-points, spin-polarised): from 30 s (bands at 43 k-points) to 42 s (bands at 42 k-points) on 16 vCPUs (AMD EPYC), summing to 1.8 min.", "Together these used 2.0 vCPU-hours."]}}